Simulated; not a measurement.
{"film": "Ni", "face": "Ni(111)", "precursor": "Ni(iPr-dad)2", "co_reactants": ["(CH3)3CNH2"], "abbreviations": {"iPr-dad": "1,4-diisopropyl-1,4-diazabutadiene, C8H16N2"}, "about": "A calculated cycle of thermal atomic layer deposition (ALD), in growth on one face of the film itself, so it says nothing of nucleation on another material. Its values are calculated, and use a measurement only where they say so. The precursor and the process may never have been tried, and volatility wasn't calculated. * marks an adsorbed species, (g) a gas and (s) a solid. Formulas show which atoms are joined, and no multiple bonds.", "caveat": "In rev-vdW-DF2's tests of this slab with Cl, CO and an adatom, a finer k-mesh than the energies' moved an energy of adsorption by up to 0.01 eV (0.8%), a wider cell (where the site was the same) by 0.007 eV (0.4%), and more held layers by 0.01 eV (0.6%), where the percentages are of those energies' mean size. r²SCAN+rVV10 makes the clean slab a stronger magnet than rev-vdW-DF2 does (0.81 μB an atom against 0.65), and can stand apart on it: counted from CH₄ and H₂, it puts a C atom 0.48 eV higher, against at most 0.13 on the pure metals without spin.", "series": ["Thermal ALD on Ni(111) with (CH3)3CNH2, in which the metal's precursor changes", "Thermal ALD on Ni(111) from Ni(iPr-dad)2, in which the co-reactant changes", "Thermal ALD from Ni(iPr-dad)2 and (CH3)3CNH2, in which the film or its face changes"], "conditions": "Ni(iPr-dad)2 at 10 Pa for 2 s, then (CH3)3CNH2 at 100 Pa for 10 s, each followed by 5 s in vacuum.", "method": {"slab": "The slab was cut from the crystal at rev-vdW-DF2's lattice (a = 3.497 Å), and is 6.1 Å thick, with its lowest 50% of atoms held. It's a magnet in rev-vdW-DF2, with up to 0.7 μB on an atom, and the learned potentials that proposed its structures take no spin.", "dft": "Plane-wave PAW DFT in our DFT code. Each adsorbed fragment and each step was calculated alone on a slab about 11 to 14 Å wide. Learned potentials proposed poses and paths, and rev-vdW-DF2 gave the structures and the adsorbates' harmonic vibrations. r²SCAN+rVV10, optB88-vdW and RPBE are single points on those. optB88-vdW is close kin to rev-vdW-DF2, so their agreement shows little. RPBE has no dispersion, and can leave a molecule unbound on those structures, which acts as a false barrier to its landing, so its kinetics means little for bulky precursors.", "network": "The steps were listed by rule: the loss of each ligand, the scissions of small fragments, chosen transfers of H and of ligands, and the ways to volatile products. A step outside that list may be faster. A metal complex or silane that any of our cycles doses is taken only in the pose in which it lands, even where a step makes it on the face. Some have a form that is lower by 0.2 to about 2 eV, so such a step can be far too slow. A larger ligand breaks down only by the one or two routes that a rough search with the learned potential PET-MAD found easiest, and takes H in one order. That choice matters: for one Ru precursor, adding other cycles' carbon fragments cut the growth 7 to 600 times, and the precursor's own deposition thousands of times.", "rates": "Harmonic transition-state theory, on the adsorbates' own modes less a saddle's lowest, with those under 50 cm⁻¹ raised to that, and ideal gases with their full entropy. There's no tunnelling, and equivalent paths count once. Diffusion and a molecule's landing in its adsorbed state are assumed to have no barrier. An atom joins or leaves a solid, with no barrier, as a bare adatom. On a flat face a lone one usually lies well above the solid, so the last ligand may leave more easily at a real step or island. A metal atom can also do so with one of the face's O, as at a kink, and in a further run with one halogen. Either can give etching, which may or may not be real. Where DFT's layers of a compound film's own elements, or of Al or Zn, gather into islands, atoms also pass straight between those and the solids, which can speed etching as well as growth, though a step's values are a lone adatom's. Other atoms first have to leave theirs.", "simulation": "Our own mean-field rate equations, with 15 sites a nm² and nothing fitted to measurements, ran from the clean face for up to 100 cycles. Residues can go on building up for thousands, so even a growth that isn't marked as still changing may later fall, or stop. By-products never return, one with a metal, Si or B but no C or H leaves no faster than its vapour pressure in that functional allows (where it isn't also a reactant, and the calculated solids and 100 Pa of O2 can make it up; RPBE's is often many powers of ten above the others', and can give false etching), and the face keeps its structure. In a cycle, residues stay on top and block the face, and a solid that their chemical potentials favour is only noted. The precursor was also run by itself, on the steps that all its cycles on this face share, and once more with its metal's carbides, nitrides, oxides and phosphides free to grow and one atomic layer of the film within reach. Any carbon of its own can also become graphite, with no barrier, in a third such run, and in no other. In those three its own O, and its N except on a nitride, are crowded as its other fragments are. No other solid has a surface of its own, so the model can miss the growth of an oxide that ends a real window. The cycles ended sooner only where they repeated exactly, or were very slow to integrate. Any others are marked as still changing if their deposit varied by over 5% plus 0.005 atoms a nm² in the last 30, unless they swing. A swing's mean can depend on the time steps. Bare foreign adatoms that are under 1e-20 a site name no solid, unless the face also holds islands of them, or bare carbon chains.", "crowding": "A fragment's binding weakens as in DFT's layers of it, or of one with the same two or more atoms other than H, and steeply beyond the densest, which a small cell can make too sharp for a large ligand. Any other, and NH3, is raised by the layer's spreading pressure times its van der Waals footprint, and if it's volatile by at most its binding. Any attraction in DFT's layers is left out, unless single atoms gather into islands. A gas with a calculated vapour pressure counts as volatile above 1e-4 Pa, a sharp switch that can itself start or stop the growth. Only this cycle's own layers lend their curves, so another cycle on this face may crowd the same fragment differently. A molecule that may lie on top of the layer takes almost no room, so one that evaporates slowly can pile up past a layer. A metal complex's saddle is raised as its reactants are, and any other by the mean of its two sides. There are no hydrogen bonds between unlike species, so NH3 and H2O are hindered too much. In 5678 of our rev-vdW-DF2 calculations of a fragment or a saddle in a layer of another, made after this rule was chosen, the mean rise was 0.52 eV, and 0.80 eV by this rule, whose mean error was 0.50 eV (77% of the rises' mean size). 40% of those layers were of O, CO, Cl or F, and 75% on pure metals. A full layer can jam, since a step's products need their whole size in it, which can give a false lack of growth. Growth can be very sensitive to those sizes: making one residue 7% smaller cut one cycle's a hundredfold, and giving fragments that differ only in H their own sizes, in place of one, moved some onsets by over 200 K, in several functionals alike. The model also assumes that H crowds only H, that bare metal atoms crowd only each other, that a co-reactant's own O, N, halogen, Si, B, Al or Zn species crowd only each other (but for O beside a halide or oxide precursor), and that all the rest crowd each other. In DFT's layers those groups do crowd each other. The assumption stands in for a real layer's defects and for reactions on top of it, so the groups' amounts can add up to more than a real face holds. One further run has a single group. Where a layer was calculated in two cells, and its lone fragment binds more strongly in the wider one than in the narrower, that gain is left out, as is any smaller repulsion."}, "checks_against_measurements": ["This model missed our pass mark against published processes (70% of each outcome right, and temperatures within 50 K, better than guessing their median and 75% in order). So did an earlier version, whose cases guided its changes. It ran at its own doses, on flat faces, and is fitted to no case, but wasn't built blind to any. Growth counted, self-limited or not, at any temperature that the paper tried, unless one foreign solid stayed favoured. The figures are rev-vdW-DF2's. Its new cases are too few for a pass. Of 6 processes that grew the metal, it grew it in 3, but all of those are just old cases with one more dose. In 6 that grew an oxide or a nitride, it grew no metal, but nothing else either. For 7 precursors, its temperatures of decomposition were a mean 219 K from the published ones (42% of the absolute temperature; +162 K with its sign), or 120 K (23%; +40 K) if their carbon can become graphite, against 85 K for guessing their median. Many of the published ones are only upper bounds, and one is disputed. On the old cases, which are no test of the changes, it grew the metal in 19 of the 24 that did (RPBE in 4, and rev-vdW-DF2 in 2 if every adsorbate crowds every other), and wrongly in 3 of the 11 that didn't. It was off by 78 K (16%; +58 K) in 18 lowest reported temperatures of growth, against 47 K for guessing, and by 267 K (50%; +255 K) in 8 of decomposition, or 126 K (24%; +37 K) with graphite, against 86 K. Temperatures outside 50 to 650 °C count as those ends, and without graphite 9 of the 15 precursors didn't decompose below 650 °C. Most of the processes that grew the metal burn the ligands of Ru, Rh or Ir, and none confirms the model's growth from a chloride, or of a silicide or an aluminide.", "The model also missed our pass mark on published processes for Co, Cu, Ni, Pt, W and four nitrides, with no silicide or aluminide among them. They were listed beforehand, but the model was then changed after runs on closely related cycles, and a few weren't calculated. In rev-vdW-DF2 it grew the metal in 13 of 15 that did (7 if every adsorbate crowds every other, and 4 in RPBE), though two of those were only a Cu precursor's own decomposition. The count stayed at 13 until more of nitrogen's steps were added, which made it 14, but that came after these results had been seen, so the gain is no test. It grew the metal in just 2 of 12 more that had been set aside as poorer tests. It grew a conducting nitride in 2 of 10 that did, and only from 450 °C. Of 28 that gave an oxide, another nitride or nothing, it wrongly grew the conductor in 11 (4 with that crowding), and nothing in 14. With O₂ or O₃ as the only co-reactant, all 12 processes of Co, Cu, Ni and W really gave oxides, but it gave the metal in 7. It was off by a mean 122 K (23% of the absolute temperature; +89 K with its sign) in 11 lowest reported temperatures of growth, most of all on the nitrides, against 79 K for guessing their median. In 11 temperatures of decomposition, many only bounds and none on Cu or Ni, it was off by 264 K (51%; +264 K), or 135 K (26%; +84 K) with graphite, against 66 K. Those figures count as 650 °C the 2 that didn't grow below that, and the 7 that didn't decompose (1 with graphite).", "Against the tabulated enthalpies of 26 whole reactions of 12 precursors (halides, carbonyls and RuO₄), for each molecule of precursor, the mean absolute error was 1.57 eV (47% of the mean size) in rev-vdW-DF2, 1.59 (47%) in r²SCAN+rVV10, 1.94 (57%) in optB88-vdW and 1.76 (52%) in RPBE. Every one was too far uphill in every method, so the methods' spread doesn't show this error. VASP repeated three of them in all but RPBE, and was a further 0.05 to 0.36 eV uphill (2% to 13% of the error). In rev-vdW-DF2, 93 differences between them of over 0.3 eV (5.1 on average) were 15% off, and 95% had the right sign. So rev-vdW-DF2 missed our pass mark (0.5 eV and 15%). For 3 that burn two precursors' ligands, the mean absolute error was 5.53 eV (8.9% of the mean size) in rev-vdW-DF2, 4.46 (7.1%) in r²SCAN+rVV10, 5.67 (9.1%) in optB88-vdW and 4.88 (7.8%) in RPBE. So rev-vdW-DF2 missed our pass mark (the same).", "Against 15 barriers of small molecules on Ru, Rh, Ir and NiAl, derived from measurements (three are those of functionals that match molecular beams, one of them RPBE), the mean absolute error was 0.41 eV (46% of the mean size) in rev-vdW-DF2, 0.50 (55%) in r²SCAN+rVV10, 0.35 (39%) in optB88-vdW and 0.16 (18%) in RPBE. On average rev-vdW-DF2 put the 7 from the gas 0.56 eV (77%) too low, the 5 splittings on the surface 0.29 eV (31%) too low and the 3 recombinations 0.28 eV (22%) too high. In rev-vdW-DF2, 29 differences between them of over 0.2 eV (0.87 on average) were 58% off, and 86% had the right sign. So rev-vdW-DF2 missed our pass mark (0.2 eV and 25%, with differences under 50% off and 85% right in sign). RPBE met it. Trends between faces are barely tested. No measured case had a halogen, a precursor or a large ligand, or was on Mo or a silicide.", "Against 9 binding energies of H, O and small molecules on Ru, Rh and Ir, derived from measurements, the mean absolute error was 0.33 eV (29% of the mean size) in rev-vdW-DF2, 0.49 (43%) in r²SCAN+rVV10, 0.33 (29%) in optB88-vdW and 0.29 (25%) in RPBE. In rev-vdW-DF2, all of them were too strong. RPBE's error is mostly that of NH₃ and two alkanes, which it binds too weakly or not at all. In rev-vdW-DF2, 7 differences between them of over 0.2 eV (0.61 on average) were 25% off, and 100% had the right sign. So rev-vdW-DF2 missed our pass mark (0.2 eV and 25%, with differences under 50% off and 85% right in sign). Trends between faces are barely tested. No measured case had a halogen, a precursor or a large ligand, or was on Mo or a compound."], "this_network": {"fragments": 98, "steps": {"with a saddle": 137}, "layers": 12}, "how_steps_are_given": "Each functional's list is the reaction energy and the barrier (electronic, in eV), and log10 of the rate constant per second at 200, 300 and 400 °C. All are for the bare face, and count from reactants that lie apart, so crowding changes them. A rate is the constant times each reactant's coverage, and a landing's is for one site at its dose's pressure. The bonds and the prefactor are rev-vdW-DF2's, and the prefactor goes with the electronic barrier at 300 °C. The lists of fastest steps rank only scissions, chosen transfers and desorption, and not additions or most other reverse steps, which may be faster.", "cycle": {"simulation": "rev-vdW-DF2's at 400 °C", "outcome": "no growth of Ni, with solid C favoured", "route": "A closed route for one unit of film, which doesn't run at any useful rate. It's pieced together from the commonest steps in any of that simulation's cycles, with a preference for taking up a co-reactant and for ordinary by-products.", "net": {"reaction": "Ni(iPr-dad)2(g) + 2 (CH3)3CNH2(g) → Ni(s) + 6 CH3CH(CH3)NCH2(g)", "electronic energy, and free energy at 200, 300 and 400 °C with each gas at 1 bar, in eV": {"rev-vdW-DF2": [4.09, 0.89, 0.3, -0.28], "r²SCAN+rVV10": [4.52, 1.33, 0.74, 0.16], "optB88-vdW": [4.1, 0.9, 0.31, -0.27], "RPBE": [2.31, -0.88, -1.47, -2.05]}, "agreement": "The functionals disagree on the sign at 300 °C, where they differ by up to 2.21 eV, or 313% of its mean size.", "by_other_methods": {"about": "Enthalpy at 298 K, partly from measurement. The gases and the solid's free atoms are in each method, in Gaussians, with rev-vdW-DF2's vibrations. The atoms condense by their elements' measured enthalpies of sublimation (CRC Handbook, 2000), and a compound forms from its elements in rev-vdW-DF2. It has no spin–orbit coupling, whose lowering of a heavy atom would put deposition further downhill. No rate or simulation uses it. Against the tabulated enthalpies of 12 reductions of gaseous halides and oxides by H₂, the mean absolute error was 0.46 eV (20% of the mean size) in ωB97M-V, 0.55 (23%) in ωB97M(2) and 0.35 (15%) in CCSD(T). So ωB97M-V missed our pass mark (0.5 eV and 15%). On the 26 reactions by which the slabs' methods were checked, the mean absolute error was 0.72 eV (21% of the mean size) in ωB97M-V, 0.85 (25%) in ωB97M(2) and 0.32 (9.4%) in CCSD(T). On the 3 that burn ligands, the mean absolute error was 1.68 eV (2.7% of the mean size) in ωB97M-V, 1.68 (2.7%) in ωB97M(2) and 0.32 (2.1%) in CCSD(T) (on the 1 that gave a value). No scored case had Rh or Ir. The double hybrid ωB97M(2) can break down on Ni and Co complexes: it gives 4.0 eV for Ni(CO)4 → Ni + 4 CO, over twice CCSD(T)'s 1.9. No scored case had Co.", "enthalpy_at_25_°C_eV": {"ωB97M-V": 3.24, "ωB97M(2)": 3.71}}}, "doses": [{"dose": "Ni(iPr-dad)2", "sum": "Ni(iPr-dad)2(g) + 22 CHCC* + 2 N* → Ni(s) + 6 CH3CH(CH3)NCH2(g) + 58/3 CCC*", "steps": [{"step": "Ni(iPr-dad)2(g) → Ni(iPr-dad)2*", "rev-vdW-DF2": [-2.99, 0.0, 3.6, 3.6, 3.6], "r²SCAN+rVV10": [-3.67, 0.0, 3.6, 3.6, 3.6], "optB88-vdW": [-3.04, 0.0, 3.6, 3.6, 3.6], "RPBE": [1.14, 1.14, -17.4, -15.3, -13.7]}, {"step": "Ni(iPr-dad)2* → Ni(CH3CH(CH3)NCHCHNC(CH3)CH3)(iPr-dad)* + H*", "rev-vdW-DF2": [-0.85, 0.75, 7.4, 8.5, 9.3], "r²SCAN+rVV10": [-0.99, 0.53, 9.7, 10.5, 11.0], "optB88-vdW": [-0.72, 0.81, 6.8, 8.0, 8.9], "RPBE": [-0.58, 0.92, 5.6, 7.1, 8.1], "bonds_at_the_saddle": "C–H 1.44 Å", "log10_prefactor": 15.1}, {"step": "Ni(CH3CH(CH3)NCHCHNC(CH3)CH3)(iPr-dad)* → Ni(iPr-dad)* + CH3CH(CH3)NCHCHNC(CH3)CH3*", "rev-vdW-DF2": [-0.05, 1.17, 0.6, 2.8, 4.3], "r²SCAN+rVV10": [0.11, 1.28, -0.6, 1.8, 3.5], "optB88-vdW": [-0.07, 1.09, 1.4, 3.4, 4.9], "RPBE": [-0.7, 1.0, 2.4, 4.3, 5.6], "bonds_at_the_saddle": "Ni–N 2.72 Å", "log10_prefactor": 13.0}, {"step": "Ni(iPr-dad)* → Ni* + iPr-dad*", "rev-vdW-DF2": [0.39, 0.74, 5.1, 6.4, 7.4], "r²SCAN+rVV10": [0.24, 0.65, 6.0, 7.1, 8.0], "optB88-vdW": [0.46, 0.78, 4.6, 6.0, 7.1], "RPBE": [0.52, 0.9, 3.4, 5.0, 6.2], "bonds_at_the_saddle": "Ni–N 2.70 Å", "log10_prefactor": 12.9}, {"step": "CHCC* → C2* + CH*", "times": "8/3", "rev-vdW-DF2": [0.22, 1.14, 1.2, 3.3, 4.7], "r²SCAN+rVV10": [0.19, 1.2, 0.6, 2.8, 4.3], "optB88-vdW": [0.23, 1.19, 0.7, 2.9, 4.4], "RPBE": [0.25, 1.21, 0.4, 2.6, 4.2], "bonds_at_the_saddle": "C–C 1.94 Å", "log10_prefactor": 13.3}, {"step": "CHCC* → CCC* + H*", "times": "58/3", "rev-vdW-DF2": [0.37, 1.16, 2.4, 4.3, 5.7], "r²SCAN+rVV10": [0.37, 1.14, 2.6, 4.5, 5.9], "optB88-vdW": [0.42, 1.23, 1.6, 3.7, 5.2], "RPBE": [0.49, 1.29, 1.0, 3.2, 4.8], "bonds_at_the_saddle": "C–H 1.62 Å", "log10_prefactor": 14.6}, {"step": "C2* + H* → CHC*", "times": "7/6", "rev-vdW-DF2": [-0.51, 0.79, 5.5, 6.9, 7.9], "r²SCAN+rVV10": [-0.42, 0.86, 4.7, 6.3, 7.4], "optB88-vdW": [-0.53, 0.82, 5.1, 6.6, 7.6], "RPBE": [-0.57, 0.78, 5.6, 7.0, 7.9], "bonds_at_the_saddle": "C–H 1.46 Å", "log10_prefactor": 13.8}, {"step": "CHC* + H* → C2H2*", "times": "1/6", "rev-vdW-DF2": [-0.31, 0.82, 5.1, 6.6, 7.7], "r²SCAN+rVV10": [-0.29, 0.84, 4.9, 6.5, 7.6], "optB88-vdW": [-0.34, 0.83, 4.9, 6.5, 7.6], "RPBE": [-0.39, 0.85, 4.8, 6.3, 7.5], "bonds_at_the_saddle": "C–H 1.77 Å", "log10_prefactor": 13.8}, {"step": "C2H2* → 2 CH*", "times": "1/6", "rev-vdW-DF2": [0.32, 1.07, 2.0, 4.0, 5.3], "r²SCAN+rVV10": [0.52, 1.18, 0.8, 2.9, 4.4], "optB88-vdW": [0.28, 1.07, 2.0, 4.0, 5.3], "RPBE": [0.31, 1.09, 1.8, 3.8, 5.2], "bonds_at_the_saddle": "C–C 1.90 Å", "log10_prefactor": 13.3}, {"step": "C2* → 2 C*", "times": "3/2", "rev-vdW-DF2": [0.36, 1.46, -2.3, 0.4, 2.3], "r²SCAN+rVV10": [0.66, 1.79, -5.7, -2.5, -0.2], "optB88-vdW": [0.37, 1.49, -2.6, 0.1, 2.0], "RPBE": [0.51, 1.56, -3.3, -0.4, 1.6], "bonds_at_the_saddle": "C–C 2.00 Å", "log10_prefactor": 13.3}, {"step": "C* + N* → CN*", "times": "2", "rev-vdW-DF2": [-0.42, 1.44, -1.7, 1.0, 2.8], "r²SCAN+rVV10": [-0.78, 1.46, -1.9, 0.7, 2.6], "optB88-vdW": [-0.45, 1.45, -1.8, 0.9, 2.7], "RPBE": [-0.55, 1.4, -1.2, 1.3, 3.1], "bonds_at_the_saddle": "C–N 1.88 Å", "log10_prefactor": 13.6}, {"step": "CHC* + CN* → CCHNC*", "rev-vdW-DF2": [0.03, 1.16, 0.7, 2.8, 4.4], "r²SCAN+rVV10": [0.44, 1.38, -1.6, 0.9, 2.7], "optB88-vdW": [-0.02, 1.08, 1.6, 3.6, 5.0], "RPBE": [-0.2, 1.06, 1.8, 3.8, 5.2], "bonds_at_the_saddle": "C–N 2.03 Å", "log10_prefactor": 13.0}, {"step": "CCHNC* + C* → CCHNCC*", "rev-vdW-DF2": [-0.31, 1.0, 2.5, 4.4, 5.7], "r²SCAN+rVV10": [-0.44, 0.93, 3.3, 5.0, 6.2], "optB88-vdW": [-0.34, 1.03, 2.2, 4.1, 5.5], "RPBE": [-0.43, 1.0, 2.6, 4.4, 5.7], "bonds_at_the_saddle": "C–C 1.98 Å", "log10_prefactor": 13.2}, {"step": "CCHNCC* + CH* → CHC(C)NCHC*", "rev-vdW-DF2": [0.17, 0.85, 3.5, 5.1, 6.2], "r²SCAN+rVV10": [0.18, 0.89, 3.1, 4.7, 5.9], "optB88-vdW": [0.21, 0.9, 3.0, 4.7, 5.8], "RPBE": [0.27, 0.96, 2.4, 4.1, 5.4], "bonds_at_the_saddle": "C–C 1.94 Å", "log10_prefactor": 12.6}, {"step": "CHC(C)NCHC* + H* → CH2C(C)NCHC*", "rev-vdW-DF2": [-0.08, 0.57, 7.3, 8.4, 9.2], "r²SCAN+rVV10": [-0.18, 0.55, 7.5, 8.6, 9.3], "optB88-vdW": [-0.12, 0.58, 7.2, 8.3, 9.1], "RPBE": [-0.17, 0.58, 7.3, 8.4, 9.1], "bonds_at_the_saddle": "C–H 1.78 Å", "log10_prefactor": 13.4}, {"step": "CH2C(C)NCHC* + H* → CH3C(C)NCHC*", "rev-vdW-DF2": [-0.56, 0.69, 5.8, 7.1, 8.1], "r²SCAN+rVV10": [-0.56, 0.83, 4.3, 5.9, 7.0], "optB88-vdW": [-0.71, 0.66, 6.2, 7.4, 8.3], "RPBE": [-1.1, 0.59, 6.9, 8.1, 8.9], "bonds_at_the_saddle": "C–H 1.56 Å", "log10_prefactor": 13.2}, {"step": "CH3C(C)NCHC* + H* → CH3CH(C)NCHC*", "rev-vdW-DF2": [0.48, 1.03, 1.7, 3.6, 4.9], "r²SCAN+rVV10": [0.54, 1.02, 1.7, 3.6, 4.9], "optB88-vdW": [0.44, 1.06, 1.3, 3.3, 4.7], "RPBE": [0.44, 1.16, 0.2, 2.4, 3.9], "bonds_at_the_saddle": "C–H 1.52 Å", "log10_prefactor": 12.6}, {"step": "CH3CH(C)NCHC* + CN* → CH3CH(C)NCHCNC*", "rev-vdW-DF2": [0.28, 0.93, 3.1, 4.8, 6.0], "r²SCAN+rVV10": [0.4, 0.99, 2.4, 4.2, 5.5], "optB88-vdW": [0.3, 0.91, 3.2, 4.9, 6.1], "RPBE": [0.54, 1.11, 1.2, 3.2, 4.6], "bonds_at_the_saddle": "N–C 1.89 Å", "log10_prefactor": 12.9}, {"step": "CH3CH(C)NCHCNC* + CH* → CH3CH(C)NCHCNCCH*", "rev-vdW-DF2": [0.23, 1.09, 0.9, 2.9, 4.3], "r²SCAN+rVV10": [0.18, 1.08, 0.9, 3.0, 4.4], "optB88-vdW": [0.17, 1.04, 1.3, 3.3, 4.7], "RPBE": [0.11, 0.97, 2.1, 3.9, 5.2], "bonds_at_the_saddle": "C–C 2.08 Å", "log10_prefactor": 12.5}, {"step": "CH3CH(C)NCHCNCCH* + H* → CH3CH(C)NCHCNCCH2*", "rev-vdW-DF2": [0.12, 0.77, 5.2, 6.7, 7.7], "r²SCAN+rVV10": [0.1, 0.75, 5.4, 6.8, 7.8], "optB88-vdW": [0.12, 0.79, 5.0, 6.5, 7.5], "RPBE": [0.18, 0.76, 5.3, 6.8, 7.8], "bonds_at_the_saddle": "C–H 1.65 Å", "log10_prefactor": 13.4}, {"step": "CH3CH(C)NCHCNCCH2* + CH* → CH3CH(C)NCHCNC(CH)CH2*", "rev-vdW-DF2": [-0.21, 0.22, 10.0, 10.5, 10.8], "r²SCAN+rVV10": [-0.34, 0.13, 10.9, 11.2, 11.4], "optB88-vdW": [-0.14, 0.3, 9.2, 9.8, 10.2], "RPBE": [-0.12, 0.31, 9.1, 9.7, 10.1], "bonds_at_the_saddle": "C–C 1.93 Å", "log10_prefactor": 12.4}, {"step": "CH3CH(C)NCHCNC(CH)CH2* + H* → CH3CH(C)NCHCNC(CH2)CH2*", "rev-vdW-DF2": [-0.43, 0.66, 6.6, 7.8, 8.7], "r²SCAN+rVV10": [-0.51, 0.69, 6.2, 7.5, 8.5], "optB88-vdW": [-0.57, 0.66, 6.5, 7.8, 8.7], "RPBE": [-0.61, 0.69, 6.2, 7.5, 8.4], "bonds_at_the_saddle": "C–H 1.83 Å", "log10_prefactor": 13.6}, {"step": "CH3CH(C)NCHCNC(CH2)CH2* + H* → CH3CH(CH)NCHCNC(CH2)CH2*", "rev-vdW-DF2": [0.14, 0.73, 5.9, 7.2, 8.1], "r²SCAN+rVV10": [-0.04, 0.74, 5.7, 7.1, 8.0], "optB88-vdW": [0.13, 0.76, 5.6, 6.9, 7.9], "RPBE": [0.16, 0.75, 5.7, 7.0, 8.0], "bonds_at_the_saddle": "C–H 1.49 Å", "log10_prefactor": 13.6}, {"step": "CH3CH(CH)NCHCNC(CH2)CH2* + H* → CH3CH(CH2)NCHCNC(CH2)CH2*", "rev-vdW-DF2": [0.18, 0.6, 6.7, 7.9, 8.7], "r²SCAN+rVV10": [0.12, 0.56, 7.2, 8.3, 9.0], "optB88-vdW": [0.11, 0.61, 6.6, 7.8, 8.6], "RPBE": [0.08, 0.59, 6.9, 8.0, 8.8], "bonds_at_the_saddle": "C–H 1.68 Å", "log10_prefactor": 13.2}, {"step": "CH3CH(CH2)NCHCNC(CH2)CH2* + H* → CH3CH(CH3)NCHCNC(CH2)CH2*", "rev-vdW-DF2": [-0.15, 0.65, 6.3, 7.6, 8.4], "r²SCAN+rVV10": [-0.02, 0.76, 5.1, 6.6, 7.6], "optB88-vdW": [-0.26, 0.63, 6.5, 7.7, 8.6], "RPBE": [-0.53, 0.55, 7.3, 8.4, 9.1], "bonds_at_the_saddle": "C–H 1.59 Å", "log10_prefactor": 13.3}, {"step": "CH3CH(CH3)NCHCNC(CH2)CH2* + H* → CH3CH(CH3)NCHCNC(CH2)CH3*", "rev-vdW-DF2": [0.13, 0.66, 6.2, 7.5, 8.3], "r²SCAN+rVV10": [0.1, 0.7, 5.9, 7.2, 8.1], "optB88-vdW": [0.12, 0.69, 5.9, 7.2, 8.1], "RPBE": [-0.02, 0.64, 6.5, 7.7, 8.5], "bonds_at_the_saddle": "C–H 1.44 Å", "log10_prefactor": 13.3}, {"step": "CH3CH(CH3)NCHCNC(CH2)CH3* + H* → CH3CH(CH3)NCHCNC(CH3)CH3*", "rev-vdW-DF2": [-0.05, 0.76, 5.0, 6.5, 7.5], "r²SCAN+rVV10": [0.0, 0.81, 4.4, 6.0, 7.1], "optB88-vdW": [-0.2, 0.73, 5.3, 6.8, 7.7], "RPBE": [-0.59, 0.65, 6.2, 7.5, 8.3], "bonds_at_the_saddle": "C–H 1.42 Å", "log10_prefactor": 13.2}, {"step": "CH3CH(CH3)NCHCNC(CH3)CH3* + H* → CH3CH(CH3)NCHCHNC(CH3)CH3*", "rev-vdW-DF2": [0.22, 0.63, 6.6, 7.7, 8.6], "r²SCAN+rVV10": [0.22, 0.66, 6.2, 7.5, 8.3], "optB88-vdW": [0.17, 0.66, 6.2, 7.5, 8.3], "RPBE": [0.21, 0.64, 6.4, 7.6, 8.4], "bonds_at_the_saddle": "C–H 1.64 Å", "log10_prefactor": 13.3}, {"step": "CH3CH(CH3)NCHCHNC(CH3)CH3* + H* → iPr-dad*", "times": "2", "rev-vdW-DF2": [0.17, 0.9, 2.8, 4.4, 5.6], "r²SCAN+rVV10": [0.09, 0.89, 2.9, 4.6, 5.7], "optB88-vdW": [0.14, 0.96, 2.2, 3.9, 5.2], "RPBE": [0.19, 1.17, 0.0, 2.1, 3.6], "bonds_at_the_saddle": "C–H 1.54 Å", "log10_prefactor": 12.4}, {"step": "iPr-dad* → 2 CH3CH(CH3)NCH*", "times": "3", "rev-vdW-DF2": [-0.11, 0.45, 8.7, 9.5, 10.1], "r²SCAN+rVV10": [0.08, 0.59, 7.3, 8.3, 9.1], "optB88-vdW": [-0.09, 0.51, 8.2, 9.1, 9.7], "RPBE": [-0.33, 0.44, 8.9, 9.6, 10.2], "bonds_at_the_saddle": "C–C 1.88 Å", "log10_prefactor": 13.5}, {"step": "CH3CH(CH3)NCH* + H* → CH3CH(CH3)NCH2*", "times": "6", "rev-vdW-DF2": [0.47, 0.7, 5.7, 7.0, 7.9], "r²SCAN+rVV10": [0.5, 0.66, 6.1, 7.3, 8.2], "optB88-vdW": [0.4, 0.72, 5.4, 6.8, 7.8], "RPBE": [0.42, 0.69, 5.7, 7.1, 8.0], "bonds_at_the_saddle": "C–H 1.56 Å", "log10_prefactor": 13.2}, {"step": "CH3CH(CH3)NCH2* → CH3CH(CH3)NCH2(g)", "times": "6", "rev-vdW-DF2": [1.48, 1.48, 2.8, 5.4, 7.2], "r²SCAN+rVV10": [1.68, 1.68, 0.7, 3.7, 5.8], "optB88-vdW": [1.49, 1.49, 2.7, 5.3, 7.2], "RPBE": [0.12, 0.12, 13.0, 13.1, 13.1], "log10_prefactor": 18.4}, {"step": "Ni* → Ni(s)", "reaction_energy_eV": {"rev-vdW-DF2": -1.17, "r²SCAN+rVV10": -1.26, "optB88-vdW": -1.11, "RPBE": -1.05}}]}, {"dose": "(CH3)3CNH2", "sum": "2 (CH3)3CNH2(g) + 58/3 CCC* → 22 CHCC* + 2 N*", "steps": [{"step": "(CH3)3CNH2(g) → (CH3)3CNH2*", "times": "2", "rev-vdW-DF2": [-1.24, 0.0, 5.0, 4.9, 4.9], "r²SCAN+rVV10": [-1.36, 0.0, 5.0, 4.9, 4.9], "optB88-vdW": [-1.33, 0.0, 5.0, 4.9, 4.9], "RPBE": [-0.2, 0.0, 2.1, 2.0, 1.9]}, {"step": "(CH3)3CNH2* → CH3C(CH2)(CH3)NH2* + H*", "times": "2", "rev-vdW-DF2": [0.15, 0.78, 5.6, 6.7, 7.6], "r²SCAN+rVV10": [0.03, 0.8, 5.4, 6.6, 7.5], "optB88-vdW": [0.28, 0.89, 4.5, 5.8, 6.8], "RPBE": [0.58, 1.09, 2.3, 4.0, 5.3], "bonds_at_the_saddle": "C–H 1.57 Å", "log10_prefactor": 13.6}, {"step": "CH3C(CH2)(CH3)NH2* → CH3C(CH)(CH3)NH2* + H*", "times": "2", "rev-vdW-DF2": [-0.29, 0.4, 10.1, 10.6, 11.0], "r²SCAN+rVV10": [-0.21, 0.48, 9.1, 9.9, 10.4], "optB88-vdW": [-0.21, 0.47, 9.3, 10.0, 10.5], "RPBE": [-0.15, 0.5, 9.0, 9.8, 10.3], "bonds_at_the_saddle": "C–H 1.59 Å", "log10_prefactor": 14.1}, {"step": "CH3C(CH)(CH3)NH2* → CH3C(C)(CH3)NH2* + H*", "times": "2", "rev-vdW-DF2": [-0.27, 0.38, 10.1, 10.6, 11.0], "r²SCAN+rVV10": [-0.18, 0.47, 9.1, 9.8, 10.3], "optB88-vdW": [-0.25, 0.4, 9.8, 10.4, 10.8], "RPBE": [-0.22, 0.43, 9.5, 10.1, 10.6], "bonds_at_the_saddle": "C–H 1.72 Å", "log10_prefactor": 13.9}, {"step": "CH3C(C)(CH3)NH2* → CH3C(C)CH3* + NH2*", "times": "2", "rev-vdW-DF2": [-0.17, 1.05, 3.0, 4.9, 6.2], "r²SCAN+rVV10": [-0.26, 1.13, 2.3, 4.2, 5.6], "optB88-vdW": [-0.18, 1.06, 2.9, 4.8, 6.1], "RPBE": [-0.16, 1.15, 2.0, 4.0, 5.4], "bonds_at_the_saddle": "C–N 2.04 Å", "log10_prefactor": 14.1}, {"step": "CH3C(C)CH3* → CH3C(C)CH2* + H*", "times": "2", "rev-vdW-DF2": [0.1, 0.8, 5.5, 6.7, 7.6], "r²SCAN+rVV10": [0.03, 0.86, 4.8, 6.1, 7.1], "optB88-vdW": [0.25, 0.91, 4.3, 5.7, 6.7], "RPBE": [0.45, 1.05, 2.8, 4.5, 5.7], "bonds_at_the_saddle": "C–H 1.54 Å", "log10_prefactor": 13.7}, {"step": "CH3C(C)CH2* → CH3C(C)CH* + H*", "times": "2", "rev-vdW-DF2": [-0.08, 0.51, 9.0, 9.7, 10.3], "r²SCAN+rVV10": [0.01, 0.57, 8.3, 9.2, 9.8], "optB88-vdW": [-0.05, 0.56, 8.4, 9.3, 9.9], "RPBE": [-0.03, 0.56, 8.4, 9.3, 9.9], "bonds_at_the_saddle": "C–H 1.70 Å", "log10_prefactor": 14.2}, {"step": "CH3C(C)CH* → CH3C(C)C* + H*", "times": "2", "rev-vdW-DF2": [0.1, 0.75, 6.3, 7.5, 8.4], "r²SCAN+rVV10": [0.1, 0.79, 5.8, 7.1, 8.1], "optB88-vdW": [0.15, 0.8, 5.7, 7.0, 8.0], "RPBE": [0.17, 0.84, 5.3, 6.7, 7.7], "bonds_at_the_saddle": "C–H 1.79 Å", "log10_prefactor": 14.1}, {"step": "CH3C(C)C* → CH2C(C)C* + H*", "times": "2", "rev-vdW-DF2": [0.69, 1.32, 0.1, 2.3, 3.9], "r²SCAN+rVV10": [0.79, 1.41, -0.8, 1.5, 3.2], "optB88-vdW": [0.71, 1.41, -0.8, 1.5, 3.2], "RPBE": [0.7, 1.55, -2.4, 0.3, 2.1], "bonds_at_the_saddle": "C–H 1.55 Å", "log10_prefactor": 13.9}, {"step": "CH2C(C)C* → CHC(C)C* + H*", "times": "2", "rev-vdW-DF2": [0.4, 0.95, 4.1, 5.6, 6.7], "r²SCAN+rVV10": [0.41, 0.97, 3.9, 5.4, 6.5], "optB88-vdW": [0.53, 1.09, 2.6, 4.3, 5.6], "RPBE": [0.8, 1.36, -0.3, 2.0, 3.6], "bonds_at_the_saddle": "C–H 1.80 Å", "log10_prefactor": 13.9}, {"step": "CHC(C)C* → CCC* + CH*", "times": "2", "rev-vdW-DF2": [-0.46, 0.53, 8.1, 9.0, 9.7], "r²SCAN+rVV10": [-0.54, 0.35, 10.0, 10.6, 11.1], "optB88-vdW": [-0.49, 0.57, 7.6, 8.7, 9.4], "RPBE": [-0.44, 0.59, 7.4, 8.5, 9.3], "bonds_at_the_saddle": "C–C 1.94 Å", "log10_prefactor": 13.7}, {"step": "CCC* → C2* + C*", "times": "4/3", "rev-vdW-DF2": [0.28, 1.41, -1.9, 0.7, 2.5], "r²SCAN+rVV10": [0.24, 1.55, -3.4, -0.5, 1.4], "optB88-vdW": [0.3, 1.46, -2.4, 0.2, 2.1], "RPBE": [0.34, 1.58, -3.7, -0.8, 1.2], "bonds_at_the_saddle": "C–C 1.69 Å", "log10_prefactor": 13.1}, {"step": "NH2* → NH* + H*", "times": "2", "rev-vdW-DF2": [-0.38, 0.74, 7.2, 8.2, 9.0], "r²SCAN+rVV10": [-0.31, 0.8, 6.5, 7.7, 8.5], "optB88-vdW": [-0.32, 0.82, 6.3, 7.5, 8.3], "RPBE": [-0.23, 0.87, 5.7, 7.0, 8.0], "bonds_at_the_saddle": "N–H 1.36 Å", "log10_prefactor": 14.7}, {"step": "NH* → H* + N*", "times": "2", "rev-vdW-DF2": [0.29, 1.37, 0.8, 3.1, 4.7], "r²SCAN+rVV10": [0.36, 1.47, -0.3, 2.2, 3.9], "optB88-vdW": [0.32, 1.43, 0.2, 2.6, 4.3], "RPBE": [0.35, 1.4, 0.5, 2.8, 4.4], "bonds_at_the_saddle": "N–H 1.39 Å", "log10_prefactor": 15.1}, {"step": "CCC* + H* → CHCC*", "times": "20", "rev-vdW-DF2": [-0.37, 0.79, 5.3, 6.8, 7.8], "r²SCAN+rVV10": [-0.37, 0.77, 5.5, 6.9, 7.9], "optB88-vdW": [-0.42, 0.82, 5.0, 6.6, 7.6], "RPBE": [-0.49, 0.8, 5.2, 6.7, 7.7], "bonds_at_the_saddle": "C–H 1.62 Å", "log10_prefactor": 13.7}, {"step": "2 C* → C2*", "times": "2/3", "rev-vdW-DF2": [-0.36, 1.11, 1.7, 3.7, 5.2], "r²SCAN+rVV10": [-0.66, 1.13, 1.5, 3.5, 5.0], "optB88-vdW": [-0.37, 1.12, 1.6, 3.6, 5.1], "RPBE": [-0.51, 1.05, 2.4, 4.3, 5.6], "bonds_at_the_saddle": "C–C 2.00 Å", "log10_prefactor": 13.5}, {"step": "C2* + CH* → CHCC*", "times": "2", "rev-vdW-DF2": [-0.22, 0.92, 3.3, 5.0, 6.2], "r²SCAN+rVV10": [-0.19, 1.01, 2.4, 4.3, 5.6], "optB88-vdW": [-0.23, 0.95, 3.0, 4.8, 6.0], "RPBE": [-0.25, 0.96, 2.9, 4.7, 5.9], "bonds_at_the_saddle": "C–C 1.94 Å", "log10_prefactor": 13.1}]}]}, "competing_reactions": {"fastest_steps_of_each_reactant_and_ligand": {"Ni(iPr-dad)2*": [{"step": "Ni(iPr-dad)2* → Ni(CH3CH(CH3)NCHCHNC(CH3)CH3)(iPr-dad)* + H*", "values": "as above"}, {"step": "Ni(iPr-dad)2* → Ni(iPr-dad)* + iPr-dad*", "note": "Its top is the highest of several saddles.", "rev-vdW-DF2": [-0.73, 1.77, -3.8, -0.5, 1.8], "r²SCAN+rVV10": [-0.8, 1.74, -3.4, -0.2, 2.0], "optB88-vdW": [-0.66, 1.66, -2.6, 0.4, 2.6], "RPBE": [-1.09, 1.22, 2.1, 4.3, 5.9], "bonds_at_the_saddle": "Ni–N 2.81 Å", "log10_prefactor": 15.1}, {"step": "Ni(iPr-dad)2* → Ni(iPr-dad)2(g)", "rev-vdW-DF2": [2.99, 2.99, -9.9, -4.3, -0.5], "r²SCAN+rVV10": [3.67, 3.67, -17.2, -10.4, -5.6], "optB88-vdW": [3.04, 3.04, -10.5, -4.8, -0.8], "RPBE": [-1.14, 0.0, 13.0, 13.1, 13.1], "log10_prefactor": 21.9}], "(CH3)3CNH2*": [{"step": "(CH3)3CNH2* → (CH3)3CNH2(g)", "rev-vdW-DF2": [1.24, 1.24, 4.8, 7.0, 8.4], "r²SCAN+rVV10": [1.36, 1.36, 3.5, 5.9, 7.5], "optB88-vdW": [1.33, 1.33, 3.9, 6.2, 7.8], "RPBE": [0.2, 0.2, 13.0, 13.1, 13.1], "log10_prefactor": 17.8}, {"step": "(CH3)3CNH2* → CH3C(CH2)(CH3)NH2* + H*", "values": "as above"}], "iPr-dad*": [{"step": "iPr-dad* → 2 CH3CH(CH3)NCH*", "values": "as above"}, {"step": "iPr-dad* → CH3CH(CH3)NCHCHNC(CH3)CH3* + H*", "rev-vdW-DF2": [-0.17, 0.73, 6.7, 7.8, 8.5], "r²SCAN+rVV10": [-0.09, 0.8, 5.9, 7.2, 8.0], "optB88-vdW": [-0.14, 0.82, 5.7, 7.0, 7.8], "RPBE": [-0.19, 0.98, 4.0, 5.6, 6.7], "bonds_at_the_saddle": "C–H 1.54 Å", "log10_prefactor": 14.2}, {"step": "iPr-dad* → iPr-dad(g)", "rev-vdW-DF2": [2.66, 2.66, -8.1, -3.2, 0.2], "r²SCAN+rVV10": [3.2, 3.2, -13.8, -8.0, -3.9], "optB88-vdW": [2.65, 2.65, -7.9, -3.1, 0.3], "RPBE": [0.09, 0.09, 13.0, 13.1, 13.1], "log10_prefactor": 20.2}]}, "the_precursor_alone": {"about": "One dose and purge of the precursor on the clean face at 400 °C, in rev-vdW-DF2's simulation.", "gases_given_off_less_taken_up_per_nm2": {"H2(g)": 15, "HCN(g)": 1.8, "Ni(iPr-dad)2(g)": -1.1}, "left_on_each_nm2": {"CCHNCC*": 2.8, "CHCC*": 1.6, "C2*": 0.31}, "one_of_its_routes": "Ni(iPr-dad)2(g) → Ni(s) + 2 CCHNCC* + 2 HCN(g) + 2 CHCC* + 13 H2(g)", "steps": [{"step": "Ni(iPr-dad)2(g) → Ni(iPr-dad)2*", "values": "as above"}, {"step": "Ni(iPr-dad)2* → Ni(CH3CH(CH3)NCHCHNC(CH3)CH3)(iPr-dad)* + H*", "values": "as above"}, {"step": "Ni(CH3CH(CH3)NCHCHNC(CH3)CH3)(iPr-dad)* → Ni(iPr-dad)* + CH3CH(CH3)NCHCHNC(CH3)CH3*", "values": "as above"}, {"step": "Ni(iPr-dad)* → Ni(CH3CH(CH3)NCHCHNC(CH3)CH3)* + H*", "rev-vdW-DF2": [-0.03, 0.56, 8.7, 9.5, 10.0], "r²SCAN+rVV10": [-0.18, 0.53, 9.0, 9.7, 10.3], "optB88-vdW": [0.06, 0.64, 7.8, 8.8, 9.4], "RPBE": [0.08, 0.83, 5.9, 7.1, 8.0], "bonds_at_the_saddle": "C–H 1.60 Å", "log10_prefactor": 14.4}, {"step": "Ni(CH3CH(CH3)NCHCHNC(CH3)CH3)* → Ni* + CH3CH(CH3)NCHCHNC(CH3)CH3*", "note": "Its top is the highest of several saddles.", "rev-vdW-DF2": [0.25, 0.75, 3.7, 5.1, 6.0], "r²SCAN+rVV10": [0.34, 0.92, 1.9, 3.6, 4.7], "optB88-vdW": [0.26, 0.77, 3.5, 4.9, 5.8], "RPBE": [0.25, 1.11, -0.1, 1.9, 3.3], "bonds_at_the_saddle": "Ni–N 2.78 Å", "log10_prefactor": 11.6}, {"step": "CH3CH(CH3)NCHCHNC(CH3)CH3* → CH3CH(CH3)NCHCNC(CH3)CH3* + H*", "times": "2", "rev-vdW-DF2": [-0.22, 0.41, 10.3, 10.8, 11.2], "r²SCAN+rVV10": [-0.22, 0.44, 9.9, 10.6, 11.0], "optB88-vdW": [-0.17, 0.49, 9.4, 10.1, 10.6], "RPBE": [-0.21, 0.43, 10.0, 10.6, 11.0], "bonds_at_the_saddle": "C–H 1.64 Å", "log10_prefactor": 14.4}, {"step": "CH3CH(CH3)NCHCNC(CH3)CH3* → CH3CH(CH3)NCHCNC(CH2)CH3* + H*", "times": "2", "rev-vdW-DF2": [0.05, 0.81, 5.0, 6.2, 7.1], "r²SCAN+rVV10": [0.0, 0.81, 5.0, 6.2, 7.0], "optB88-vdW": [0.2, 0.92, 3.8, 5.2, 6.2], "RPBE": [0.59, 1.24, 0.4, 2.4, 3.9], "bonds_at_the_saddle": "C–H 1.42 Å", "log10_prefactor": 13.3}, {"step": "CH3CH(CH3)NCHCNC(CH2)CH3* → CH3CH(CH3)NCHCNC(CH2)CH2* + H*", "times": "2", "rev-vdW-DF2": [-0.13, 0.54, 8.2, 9.0, 9.5], "r²SCAN+rVV10": [-0.1, 0.6, 7.6, 8.5, 9.1], "optB88-vdW": [-0.12, 0.58, 7.8, 8.6, 9.3], "RPBE": [0.02, 0.66, 6.9, 7.9, 8.7], "bonds_at_the_saddle": "C–H 1.44 Å", "log10_prefactor": 13.7}, {"step": "CH3CH(CH3)NCHCNC(CH2)CH2* → CH3CH(CH2)NCHCNC(CH2)CH2* + H*", "times": "2", "rev-vdW-DF2": [0.15, 0.79, 5.8, 6.9, 7.8], "r²SCAN+rVV10": [0.02, 0.78, 5.9, 7.1, 7.9], "optB88-vdW": [0.26, 0.89, 4.7, 6.1, 7.1], "RPBE": [0.53, 1.08, 2.7, 4.4, 5.6], "bonds_at_the_saddle": "C–H 1.59 Å", "log10_prefactor": 13.9}, {"step": "CH3CH(CH2)NCHCNC(CH2)CH2* → CH3CH(CH)NCHCNC(CH2)CH2* + H*", "times": "2", "rev-vdW-DF2": [-0.18, 0.42, 9.9, 10.5, 11.0], "r²SCAN+rVV10": [-0.12, 0.44, 9.8, 10.4, 10.9], "optB88-vdW": [-0.11, 0.5, 9.1, 9.8, 10.4], "RPBE": [-0.08, 0.5, 9.1, 9.8, 10.4], "bonds_at_the_saddle": "C–H 1.68 Å", "log10_prefactor": 14.3}, {"step": "CH3CH(CH)NCHCNC(CH2)CH2* → CH3CH(C)NCHCNC(CH2)CH2* + H*", "times": "2", "rev-vdW-DF2": [-0.14, 0.58, 8.1, 9.0, 9.6], "r²SCAN+rVV10": [0.04, 0.78, 6.0, 7.2, 8.1], "optB88-vdW": [-0.13, 0.63, 7.6, 8.6, 9.2], "RPBE": [-0.16, 0.59, 8.1, 9.0, 9.6], "bonds_at_the_saddle": "C–H 1.49 Å", "log10_prefactor": 14.1}, {"step": "CH3CH(C)NCHCNC(CH2)CH2* → CH3CH(C)NCHCNC(CH)CH2* + H*", "times": "2", "rev-vdW-DF2": [0.43, 1.08, 3.6, 5.4, 6.6], "r²SCAN+rVV10": [0.51, 1.2, 2.4, 4.3, 5.7], "optB88-vdW": [0.57, 1.23, 2.0, 4.0, 5.5], "RPBE": [0.61, 1.3, 1.3, 3.5, 5.0], "bonds_at_the_saddle": "C–H 1.83 Å", "log10_prefactor": 14.9}, {"step": "CH3CH(C)NCHCNC(CH)CH2* → CH3CH(C)NCHCNCCH2* + CH*", "times": "2", "rev-vdW-DF2": [0.21, 0.43, 8.5, 9.3, 9.8], "r²SCAN+rVV10": [0.34, 0.48, 8.0, 8.9, 9.5], "optB88-vdW": [0.14, 0.44, 8.4, 9.2, 9.8], "RPBE": [0.12, 0.43, 8.5, 9.3, 9.8], "bonds_at_the_saddle": "C–C 1.93 Å", "log10_prefactor": 13.1}, {"step": "CH3CH(C)NCHCNCCH2* → CH3CH(C)NCHCNCCH* + H*", "times": "2", "rev-vdW-DF2": [-0.12, 0.64, 7.6, 8.6, 9.3], "r²SCAN+rVV10": [-0.1, 0.65, 7.5, 8.6, 9.3], "optB88-vdW": [-0.12, 0.66, 7.3, 8.4, 9.2], "RPBE": [-0.18, 0.57, 8.3, 9.2, 9.9], "bonds_at_the_saddle": "C–H 1.65 Å", "log10_prefactor": 14.3}, {"step": "CH3CH(C)NCHCNCCH* → CH3CH(C)NCHCNC* + CH*", "times": "2", "rev-vdW-DF2": [-0.23, 0.86, 3.8, 5.3, 6.4], "r²SCAN+rVV10": [-0.18, 0.9, 3.4, 5.0, 6.1], "optB88-vdW": [-0.17, 0.87, 3.7, 5.2, 6.3], "RPBE": [-0.11, 0.86, 3.8, 5.3, 6.4], "bonds_at_the_saddle": "C–C 2.08 Å", "log10_prefactor": 12.9}, {"step": "CH3CH(C)NCHCNC* → CH3CH(C)NCHC* + CN*", "times": "2", "rev-vdW-DF2": [-0.28, 0.64, 6.8, 8.0, 8.8], "r²SCAN+rVV10": [-0.4, 0.6, 7.3, 8.4, 9.1], "optB88-vdW": [-0.3, 0.61, 7.1, 8.2, 9.0], "RPBE": [-0.54, 0.57, 7.6, 8.6, 9.3], "bonds_at_the_saddle": "N–C 1.89 Å", "log10_prefactor": 13.6}, {"step": "CH3CH(C)NCHC* → CH3C(C)NCHC* + H*", "times": "2", "rev-vdW-DF2": [-0.48, 0.55, 8.9, 9.7, 10.3], "r²SCAN+rVV10": [-0.54, 0.48, 9.6, 10.2, 10.7], "optB88-vdW": [-0.44, 0.62, 8.2, 9.1, 9.7], "RPBE": [-0.44, 0.72, 7.1, 8.2, 8.9], "bonds_at_the_saddle": "C–H 1.52 Å", "log10_prefactor": 14.5}, {"step": "CH3C(C)NCHC* → CH2C(C)NCHC* + H*", "times": "2", "rev-vdW-DF2": [0.56, 1.25, 0.3, 2.3, 3.8], "r²SCAN+rVV10": [0.56, 1.39, -1.2, 1.1, 2.7], "optB88-vdW": [0.71, 1.37, -1.0, 1.3, 2.9], "RPBE": [1.1, 1.68, -4.4, -1.5, 0.5], "bonds_at_the_saddle": "C–H 1.56 Å", "log10_prefactor": 13.3}, {"step": "CH2C(C)NCHC* → CHC(C)NCHC* + H*", "times": "2", "rev-vdW-DF2": [0.08, 0.65, 7.5, 8.5, 9.3], "r²SCAN+rVV10": [0.18, 0.73, 6.7, 7.9, 8.7], "optB88-vdW": [0.12, 0.7, 7.0, 8.1, 8.9], "RPBE": [0.17, 0.75, 6.5, 7.7, 8.6], "bonds_at_the_saddle": "C–H 1.78 Å", "log10_prefactor": 14.3}, {"step": "CHC(C)NCHC* → CCHNCC* + CH*", "times": "2", "rev-vdW-DF2": [-0.17, 0.68, 6.4, 7.6, 8.5], "r²SCAN+rVV10": [-0.18, 0.71, 6.0, 7.3, 8.2], "optB88-vdW": [-0.21, 0.69, 6.3, 7.5, 8.4], "RPBE": [-0.27, 0.69, 6.3, 7.5, 8.4], "bonds_at_the_saddle": "C–C 1.94 Å", "log10_prefactor": 13.6}, {"step": "2 CH* → C2H2*", "times": "2", "rev-vdW-DF2": [-0.32, 0.75, 5.0, 6.5, 7.4], "r²SCAN+rVV10": [-0.52, 0.66, 6.0, 7.3, 8.1], "optB88-vdW": [-0.28, 0.78, 4.6, 6.1, 7.2], "RPBE": [-0.31, 0.78, 4.7, 6.2, 7.2], "bonds_at_the_saddle": "C–C 1.90 Å", "log10_prefactor": 13.0}, {"step": "C2H2* → CHC* + H*", "times": "2", "rev-vdW-DF2": [0.31, 1.13, 2.9, 4.8, 6.1], "r²SCAN+rVV10": [0.29, 1.13, 2.9, 4.8, 6.2], "optB88-vdW": [0.34, 1.17, 2.4, 4.4, 5.8], "RPBE": [0.39, 1.24, 1.7, 3.9, 5.3], "bonds_at_the_saddle": "C–H 1.77 Å", "log10_prefactor": 14.7}, {"step": "CHC* → C2* + H*", "times": "2", "rev-vdW-DF2": [0.51, 1.3, 1.0, 3.1, 4.7], "r²SCAN+rVV10": [0.42, 1.28, 1.2, 3.3, 4.8], "optB88-vdW": [0.53, 1.35, 0.4, 2.6, 4.2], "RPBE": [0.57, 1.35, 0.4, 2.7, 4.3], "bonds_at_the_saddle": "C–H 1.46 Å", "log10_prefactor": 14.5}, {"step": "CN* + H* → HCN*", "times": "2", "rev-vdW-DF2": [-0.07, 1.0, 3.3, 5.2, 6.5], "r²SCAN+rVV10": [0.06, 1.1, 2.3, 4.3, 5.7], "optB88-vdW": [-0.07, 1.02, 3.1, 5.0, 6.3], "RPBE": [-0.09, 1.0, 3.3, 5.2, 6.5], "bonds_at_the_saddle": "C–H 1.66 Å", "log10_prefactor": 13.9}, {"step": "HCN* → HCN(g)", "times": "2", "rev-vdW-DF2": [1.7, 1.7, -0.9, 2.2, 4.3], "r²SCAN+rVV10": [1.92, 1.92, -3.2, 0.3, 2.7], "optB88-vdW": [1.55, 1.55, 0.7, 3.5, 5.4], "RPBE": [0.83, 0.83, 8.3, 9.8, 10.8], "log10_prefactor": 17.1}, {"step": "C2* + CH* → CHCC*", "times": "2", "values": "as above"}, {"step": "2 H* → H2*, with no saddle by assumption", "times": "13", "note": "Many starts of H2* fell apart as they relaxed on the learned potential PET-MAD, so the simulation lets it split and rejoin with no saddle, beside any path that has one. DFT didn't test that.", "reaction_energy_eV": {"rev-vdW-DF2": 0.82, "r²SCAN+rVV10": 0.85, "optB88-vdW": 0.79, "RPBE": 0.76}}, {"step": "H2* → H2(g)", "times": "13", "rev-vdW-DF2": [0.26, 0.26, 11.8, 12.2, 12.4], "r²SCAN+rVV10": [0.35, 0.35, 10.9, 11.4, 11.7], "optB88-vdW": [0.2, 0.2, 12.5, 12.7, 12.9], "RPBE": [0.0, 0.0, 13.0, 13.1, 13.1], "log10_prefactor": 14.4}, {"step": "Ni* → Ni(s)", "values": "as above"}]}, "by_thermodynamics": {"about": "Each reactant's most favourable overall reaction by itself or with the film, whatever its rate, among the calculated solids and this network's gases, by rev-vdW-DF2's free energy at 300 °C.", "Ni(iPr-dad)2": {"reaction": "Ni(iPr-dad)2(g) → Ni(s) + 8 C(s) + 2 N2(g) + 8 CH4(g)", "electronic energy, and free energy at 200, 300 and 400 °C with each gas at 1 bar, in eV": {"rev-vdW-DF2": [-4.5, -11.27, -12.51, -13.73], "r²SCAN+rVV10": [-4.63, -11.39, -12.64, -13.86], "optB88-vdW": [-4.61, -11.37, -12.62, -13.84], "RPBE": [-6.03, -12.8, -14.04, -15.27]}, "agreement": "The functionals agree on the sign at 300 °C, where they differ by up to 1.53 eV, or 12% of its mean size."}, "(CH3)3CNH2": {"reaction": "(CH3)3CNH2(g) → 5/4 C(s) + 1/2 N2(g) + 11/4 CH4(g)", "electronic energy, and free energy at 200, 300 and 400 °C with each gas at 1 bar, in eV": {"rev-vdW-DF2": [-0.53, -2.19, -2.48, -2.77], "r²SCAN+rVV10": [-0.49, -2.15, -2.44, -2.73], "optB88-vdW": [-0.62, -2.29, -2.58, -2.87], "RPBE": [-0.92, -2.58, -2.88, -3.17]}, "agreement": "The functionals agree on the sign at 300 °C, where they differ by up to 0.44 eV, or 17% of its mean size."}}, "decomposition_in_the_gas": {"method": "Single points in Gaussian bases in our DFT code, on PBE0-D3(BJ) structures, for the single steps that a search with the learned potential OrbMol-v2 found likeliest. Saddles have transition-state theory's rates, and bonds that break without one a ceiling, from rejoining at every collision. The rates are for 10 Pa of the vapour in 100 Pa of N2, and are forward ones alone, so less is lost where the products rejoin. Surfaces, chains and routes of several steps aren't counted, and can be far faster. Against 5 measured rates of silanes' and aluminium alkyls' eliminations at high pressure, the rates were off by a mean factor of 18.1 in ωB97M-V, 19.8 in PBE0-D3(BJ) and 86.0 in r²SCAN-D4. As free-energy barriers, in ωB97M-V, 8 differences between them of over 0.2 eV (0.68 on average) were 29% off, and 100% had the right sign. So ωB97M-V missed our pass mark (tenfold, with differences under 50% off and 85% right in sign). No transition metal's rate was checked, nor the slowing at low pressure. These rates aren't in the simulation.", "Ni(iPr-dad)2": {"fastest_at_400_°C": "Ni(iPr-dad)2 → Ni(iPr-dad) + iPr-dad", "doubts": ["Some of these results are doubtful; see the notes after them."], "log10 of a ceiling on the calculated channels' forward rate per second at 200, 300 and 400 °C": {"ωB97M-V": [-4.8, -0.2, 3.0], "PBE0-D3(BJ)": [-4.6, -0.4, 2.6], "r²SCAN-D4": [-3.1, 0.8, 3.5], "ωB97M(2)": [-3.0, 1.3, 4.3]}, "notes_on_the_results": {"doubts": ["The fastest channel, Ni(iPr-dad)2 → Ni(iPr-dad) + iPr-dad, needs a change of spin, so its real rate may be lower by many powers of ten."]}}, "(CH3)3CNH2": {"fastest_at_400_°C": "(CH3)3CNH2 → CH3C(CH3)NH2 + CH3", "log10 of a ceiling on the calculated channels' forward rate per second at 200, 300 and 400 °C": {"ωB97M-V": [-17.9, -11.6, -7.0], "PBE0-D3(BJ)": [-16.1, -9.9, -5.6], "r²SCAN-D4": [-13.8, -7.9, -3.9], "ωB97M(2)": [-18.6, -12.3, -7.6], "CCSD(T)": [-18.3, -11.8, -7.1]}}}}, "simulated_growth": {"about": "Simulated every 25 °C. Growth is the metal's atoms a nm² in the last cycle, and counts from 0.15. It's unlimited, as in chemical vapour deposition, if it's over 30 or if a dose of the precursor by itself still deposits over a quarter as much after 200 to 1,900 s of it, on the shared steps, which lack any traps or routes that this cycle's add. That deposit may then still be changing, by tenfold or more. What one reactant deposits otherwise is named at about that share, and etching is a net loss of the metal. Such rates assume an endless supply of gas. Self-limited growth needn't be saturated, since the cycle may clear the residues that stop a reactant by itself. A window is where growth is self-limited, the metal's share of the deposit is within 9 at.% of the film's, the precursor doesn't go on depositing with its residues, and no foreign solid is named. One is named only if it's favoured at the end of every dose (in unlimited growth, of the precursor's), among the elements and the incomplete set of compounds, nearly all binary, that were calculated. The face also has to hold over one atom a nm² of each of its foreign elements, even if only in whole ligands, so a solid may be favoured within a window too. Of several, the one that gains most for each of its atoms is named, though another may be more stable. All four functionals put every checked deposition from a halide, a carbonyl or RuO4 too far uphill, by about half of its enthalpy's mean size, so a lack of growth, or etching, may be false even where they agree.", "doubt": "The precursor's carbon has no sink in the model's main runs, so any that stays shuts the face, and limits the growth by assumption. A lack of deposition by the precursor alone, or a window's upper end, is therefore no sign that it's stable. In the other limit, if its carbon can also become graphite with no barrier, which may be too easy, the precursor alone first goes on depositing at 200 °C in rev-vdW-DF2. Only bare C atoms and chains become graphite, so any other fragments can jam the face, and delay that by over 100 K.", "rev-vdW-DF2": {"outcomes": {"50 to 650 °C": "no growth of Ni, with solid C favoured"}, "°C": [100, 150, 200, 250, 300, 350, 400], "Ni in a cycle": [0, 0, 0, 0, 0, 0, 0], "Ni from the precursor alone, with no sink for its carbon": [0.0089, 0, 0, 0, 0, 0, 0], "Ni from the precursor alone, if its residues can form solids, and its carbon graphite, with no barrier": [0.0089, 0, 0.21, 1.9, 13, 130, 950], "still_changing_in_the_last_cycle": "300 °C", "C left in broken ligands by its first dose": [8.4, 13, 18, 17, 17, 17, 16], "at_400_°C_where_the_cycles_give_no_growth": {"left_on_each_nm2": {"CCC*": 5.3}}}, "r²SCAN+rVV10": {"outcomes": {"50 to 650 °C": "no growth of Ni, with solid C favoured"}, "°C": [100, 150, 200, 250, 300, 350, 400], "Ni in a cycle": [0, 0, 0, 0, 0, 0, 0], "Ni from the precursor alone, with no sink for its carbon": [0, 0.013, 0, 0, 0, 0, 0], "Ni from the precursor alone, if its residues can form solids, and its carbon graphite, with no barrier": [0, 0.02, 0.08, 1.8, 4.5, 33, 230], "C left in broken ligands by its first dose": [8.3, 8.6, 14, 18, 18, 17, 16], "at_400_°C_where_the_cycles_give_no_growth": {"left_on_each_nm2": {"CCC*": 5.3}}}, "optB88-vdW": {"outcomes": {"50 to 650 °C": "no growth of Ni, with solid C favoured"}, "°C": [100, 150, 200, 250, 300, 350, 400], "Ni in a cycle": [0, 0, 0, 0, 0, 0, 0], "Ni from the precursor alone, with no sink for its carbon": [0, 0, 0, 0, 0, 0, 0], "Ni from the precursor alone, if its residues can form solids, and its carbon graphite, with no barrier": [0, 0, 0.044, 1.1, 4.4, 41, 320], "still_changing_in_the_last_cycle": "300 and 375 °C", "C left in broken ligands by its first dose": [9.2, 18, 18, 18, 18, 17, 17], "at_400_°C_where_the_cycles_give_no_growth": {"left_on_each_nm2": {"CCC*": 5.3}}}, "RPBE": {"outcomes": {"50 to 575 °C": "no growth of Ni", "600 to 650 °C": "no growth of Ni, with solid C favoured"}, "°C": [100, 150, 200, 250, 300, 350, 400], "Ni in a cycle": [0, 0, 0, 0, 0, 0, 0], "Ni from the precursor alone, with no sink for its carbon": [0, 0, 0, 0, 0, 0, 0], "Ni from the precursor alone, if its residues can form solids, and its carbon graphite, with no barrier": [0, 0, 0, 0, 0, 0, 0], "C left in broken ligands by its first dose": [0, 0, 0, 0, 0, 0, 0], "at_400_°C_where_the_cycles_give_no_growth": {"left_on_each_nm2": {}}}, "rev-vdW-DF2, if every adsorbate crowds every other": {"50 to 650 °C": "no growth of Ni, with solid C favoured"}}, "one_simulated_cycle": {"about": "Cycle 100 of rev-vdW-DF2's simulation at 400 °C, on each nm². Only the largest amounts are given.", "doses": [{"dose": "Ni(iPr-dad)2", "gases_given_off_less_taken_up": {}, "left_after_its_purge": {"CCC*": 5.3}}, {"dose": "(CH3)3CNH2", "gases_given_off_less_taken_up": {}, "left_after_its_purge": {"CCC*": 5.3}}]}, "simulated_window_up_to_400_°C": {"rev-vdW-DF2": "none", "r²SCAN+rVV10": "none", "optB88-vdW": "none", "RPBE": "none", "agreement": "No functional has one.", "rev-vdW-DF2, if every adsorbate crowds every other": "none"}}